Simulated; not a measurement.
{"formula": "KLi3Cu4F12", "space_group": "C2/m", "property": "relaxed structure and formation energy", "method": {"name": "r²SCAN", "program": "dft", "known_error": "On oxides and halides in our tests, it missed measured formation enthalpies by 0.07 eV per atom and volumes by 1% on average. Its competing phases and elements may have used any of our builds. Put on one zero, their energies agreed within 0.13 meV per atom in nine of ten, but about one magnetic run in fifty ended in another state."}, "notes": ["A learned potential took the relaxation's first steps, and DFT finished it. No distortion of lower symmetry was looked for, except any that an order of spins or orbitals brings, so the crystal may be unstable against one.", "The hull is built from a list of measured and predicted phases of these elements, in the same method. Most of those were relaxed by a learned potential and then loosely by DFT, which in a few left the potential's cell as it was.", "In our tests the cohesive energies of 22 transition metals missed by 0.4 eV per atom on average, and a compound carries its elements' errors in proportion.", "A label such as Li1 counts that element's sites, in the structure's order.", "The formation energy is relative to bcc K, bcc Li, fcc Cu and F₂ molecules.", "Our list of phases has no other structure of this formula, so none was compared.", "r²SCAN can choose the wrong magnetic order, or give one to a crystal that really has none."], "caution": "Some of these results are doubtful; see the notes after them.", "values": {"formation_energy_eV_per_atom": -2.338, "energy_above_hull_meV_per_atom": 36, "cohesive_energy_eV_per_atom": 3.92, "band_gap_eV": 1.2, "gap_is_direct": false, "least_direct_gap_eV": 1.32, "density_g_per_cm3": 4.08, "volume_Å3_per_atom": 11.03, "magnetic_order": "antiferromagnetic", "kind_of_order_is_decided_in_this_method": true, "net_moment_μB_per_formula_unit": 0.0, "dimensions_of_bonding": 3, "is_polar": false, "nearest_neighbours_Å": {"Cu–F": 1.87, "Li–F": 1.95, "K–F": 2.69}, "neighbours": {"K": "12 F (6 at 2.69, 4 at 2.81 and 2 at 2.85 Å) [KF₁₂ icosahedron]", "Li1 and Li3": "4 F at 1.95 to 1.96 Å [LiF₄ square]", "Li2": "8 F (2 at 2.00, 2 at 2.03 and 4 at 2.74 Å)", "Cu1 and Cu2": "6 F (4 at 1.87 to 2.00 and 2 at 2.24 to 2.27 Å) [CuF₆ octahedron, uneven bonds, angles 85 to 95°]", "F1 and F2": "2 Cu at 1.97 to 2.00 Å, 1 Li at 2.00 to 2.03 Å and 1 K at 2.69 to 2.85 Å", "F3": "2 Cu at 1.87 and 2.27 Å, 1 Li at 1.95 Å and 1 K at 2.69 Å", "F4": "2 Cu at 1.88 and 2.24 Å, 2 Li at 1.96 and 2.74 Å and 1 K at 2.81 Å"}, "shortest_distances_of_other_pairs_Å": {"K–Cu": 3.26, "Li–Cu": 3.26, "K–Li": 3.69, "Li–Li": 3.69, "Cu–Cu": 3.69}, "lowest_mixture_of_other_formulas": [{"formula": "CuF2", "space_group": "P2_1/c", "share_of_atoms": 0.45, "formation_energy_eV_per_atom": -1.833, "structure_is_from": "the Materials Project"}, {"formula": "LiF", "space_group": "Fm-3m", "share_of_atoms": 0.3, "formation_energy_eV_per_atom": -3.171, "structure_is_from": "the Materials Project"}, {"formula": "KCuF3", "space_group": "I4/mcm", "share_of_atoms": 0.25, "formation_energy_eV_per_atom": -2.39, "structure_is_from": "the Materials Project"}], "energy_above_that_mixture_meV_per_atom": 36}, "structure": {"cell": {"a": 10.747, "b": 7.388, "c": 7.723, "beta": 134}, "sites": [["K", "2a", 0, 0, 0], ["Li", "2b", 0, 0.5, 0], ["Li", "2c", 0, 0, 0.5], ["Li", "2d", 0, 0.5, 0.5], ["Cu", "4e", 0.25, 0.25, 0], ["Cu", "4f", 0.25, 0.25, 0.5], ["F", "4i", 0.1728, 0, 0.8649], ["F", "4i", 0.186, 0, 0.499], ["F", "8j", 0.0246, 0.3131, 0.8479], ["F", "8j", 0.1828, 0.3176, 0.6605]], "relaxed_in": "r²SCAN", "before_relaxation": {"source": "a calculated one from the Alexandria database", "space_group": "Im-3", "cell": {"a": 7.671}, "sites": [["K", "2a", 0, 0, 0], ["Li", "6b", 0, 0.5, 0.5], ["Cu", "8c", 0.25, 0.25, 0.25], ["F", "24g", 0, 0.183, 0.3111]]}}, "notes_on_the_results": {"notes": ["The crystal's relaxation began in space group Im-3 with 20 atoms in the primitive cell, and didn't keep that symmetry.", "Through its 4 F, Li1 shares corners with 8 Cu. Through its 8 F, Li2 shares edges with 2 Li and 8 Cu. Through its 4 F, Li3 shares edges with 2 Li, and corners with 8 Cu. Through its 6 F, each Cu shares edges with 2 Li, and corners with 4 Li and 6 Cu (Cu–F–Cu 135 to 139°). That count leaves out K.", "Against the structure on which the magnetic orders were first compared, the lowest one's relaxation strains the crystal by up to 4.0% and shifts atoms by up to 0.19 Å.", "The band gap is indirect, from Γ to the zone-boundary point k = (0.5, 0.5, 0). The least direct gap lies at Γ. Here k is in the reciprocal axes of the conventional cell.", "Without a U, the gap in r²SCAN of a compound with moments on an open d shell can be several times too narrow."]}, "run_times": {"relaxation_and_ground_state": ["The learned potential PET-MAD, first guess at the structure, which DFT may not use (20 atoms): 13 s on 4 vCPUs (AMD EPYC).", "r²SCAN single point, 5 runs (20 atoms): from 12 s (108 k-points, spin-polarised, light settings) to 23 s (5×5×5 k-mesh, spin-polarised, light settings) on 4 vCPUs (Intel Xeon), summing to 79 s.", "r²SCAN single point, 13 runs (spin-polarised): from 14 s (20 atoms, 8×8×8 k-mesh) to 4.8 min (80 atoms, 128 k-points) on 16 vCPUs, summing to 14 min.", "r²SCAN relaxation, 7 runs (spin-polarised): from 12 s (20 atoms, 6×6×6 k-mesh, 6 steps) to 5.4 min (40 atoms, 256 k-points, 5 steps) on 16 vCPUs (Intel Xeon), summing to 15 min.", "r²SCAN single point (40 atoms, 54 k-points, spin-polarised, light settings): 15 s on 16 vCPUs (Intel Xeon).", "r²SCAN single point with band energies, 2 runs (20 atoms, 192 k-points, spin-polarised): 32 s (bands at 22 k-points) and 59 s (bands at 160 k-points) on 16 vCPUs (Intel Xeon).", "Together these used 8.5 vCPU-hours."]}}